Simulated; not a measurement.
{"formula": "Ca2PdSi", "space_group": "R3m", "property": "plasma frequency and Fermi velocity", "method": {"name": "r²SCAN+rVV10", "program": "The DFT code and BoltzTraP2 26.3.1", "known_error": "In our tests on 28 metals, its plasma frequencies missed the measured ones by 13% in the median and were mostly too high, most of all in the magnets Fe and FeSn, at 1.7 and 2.6 times the measured."}, "notes": ["BoltzTraP2 interpolated the bands from 1513 irreducible k-points. The sums over the Fermi surface are at 300 K, without spin–orbit coupling. The plasma frequency is Drude's, unscreened. All electrons are taken to have one mean free path λ, which isn't calculated. Correlations that make electrons heavier are left out."], "values": {"plasma_frequency_eV": 3.85, "rms_fermi_velocity_1e5_m_per_s": 5.43, "resistivity_times_mean_free_path_1e-16_ohm_m2": 19.8, "lowest_plasma_frequency_eV": 2.49, "highest_plasma_frequency_eV": 4.38, "resistivity_times_mean_free_path_along_best_axis_1e-16_ohm_m2": 16.6, "resistivity_times_mean_free_path_along_worst_axis_1e-16_ohm_m2": 31.7}, "structure": {"cell": {"a": 4.191, "c": 22.468}, "sites": [["Ca", "3a", 0, 0, 0], ["Ca", "3a", 0, 0, 0.1691], ["Pd", "3a", 0, 0, 0.4174], ["Si", "3a", 0, 0, 0.7516]], "relaxed_in": "r²SCAN+rVV10", "starting_structure": "a guess, made by putting other elements into a known structure and scaling its cell"}, "ground_state": {"method": "r²SCAN+rVV10", "program": "dft", "energy_above_hull_meV_per_atom": 101, "magnetic_order": "none"}, "notes_on_the_results": {"notes": ["The plasma frequency is 4.38 eV in the ab plane and 2.49 along c, with a root mean square of 3.85. On their own k-mesh, these sums have 0.55 states per eV and atom at the Fermi level.", "The resistivity times λ is 16.6 × 10⁻¹⁶ Ω m² in the ab plane and 31.7 along c, with a harmonic mean of 19.8.", "The remaining notes are on the crystal's structure and ground state.", "Another structure of this formula, one from Alexandria in space group P2_1/m, lies 39 meV per atom below the crystal."]}, "run_times": {"this_property": ["r²SCAN+rVV10 single point with band energies, 2 runs (4 atoms, 400 k-points): 19 s (bands at 88 k-points) and 25 s (bands at 213 k-points) on 4 vCPUs (Intel Xeon).", "r²SCAN+rVV10 single point with band energies, 5 runs (4 atoms, 400 k-points): from 9 s (bands at 512 k-points) to 34 s (bands at 1,513 k-points) on 16 vCPUs (Intel Xeon), summing to 83 s.", "BoltzTraP2, band interpolation and Boltzmann transport, 4 runs (4 atoms): from 5 s (3 bands, 88 irreducible k-points) to 16 s (4 bands, 1,513 irreducible k-points) on 4 vCPUs (AMD EPYC), summing to 34 s.", "Together these used 27 vCPU-minutes."]}}